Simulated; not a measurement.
{"formula": "LaCrO4", "space_group": "P2_1/c", "property": "vacancy", "of": {"defect": "Cr vacancy", "charge": 0}, "method": {"name": "r²SCAN+U (U = 1 eV on Cr) supercell, relaxed in a fixed cell", "program": "dft", "known_error": ""}, "notes": ["Only the neutral defect was calculated, though in a crystal with a gap a charged one may cost less.", "The remaining notes are on the crystal's structure and ground state.", "r²SCAN+U can choose the wrong magnetic order, or give one to a crystal that really has none."], "caution": "The crystal's structure or ground state is in some doubt; see the notes after the results.", "values": {"formation_energy_with_its_atom_put_in_its_element_eV": null, "element_as": null, "change_of_net_moment_muB": null}, "structure": {"cell": {"a": 6.687, "b": 7.224, "c": 8.348, "beta": 125.25}, "sites": [["La", "4e", 0.1793, 0.1566, 0.2819], ["Cr", "4e", 0.3101, 0.6659, 0.1962], ["O", "4e", 0.1005, 0.661, 0.6081], ["O", "4e", 0.181, 0.0004, 0.7543], ["O", "4e", 0.342, 0.6146, 0.0143], ["O", "4e", 0.3949, 0.2104, 0.1212]], "relaxed_in": "r²SCAN+U (U = 1 eV on Cr)", "starting_structure": "a calculated one from the Materials Project"}, "ground_state": {"method": "r²SCAN+U", "program": "dft", "energy_above_hull_meV_per_atom": 0, "magnetic_order": "ferromagnetic", "kind_of_order_is_decided_in_this_method": false}, "notes_on_the_results": {"notes": ["Its energy isn't settled. Of the 50 atoms over 5.5 Å away, it moves 1 by more than the 0.5 Å that is allowed. The largest such move is O's 0.72 Å, so the supercell may be too small for it, or the crystal unstable. With the atom put back, the supercell doesn't return to the crystal's state, but stays 0.51 eV above it. In a supercell of 96 atoms that repeats every 11.0 Å, the calculation gave 7.14 eV for the vacancy, against Cr's fitted energy. Relaxed again without the vacancy, the supercell stays 0.51 eV above the undistorted crystal, so the vacancy is set against the undistorted one, with only 0.05 eV taken off for that. The cell's net moment changed by −8.00 μB. A lone vacancy's energy in this crystal may be very different, so nothing here counts as a value. A learned potential (PET-OMat) gave DFT its first guess. Four further starting structures for DFT had a new bond between two of the vacancy's anions, or one anion moved into the empty site. Those gave no clearly lower form.", "The remaining notes are on the crystal's structure and ground state.", "The magnetic order is undecided, since the lowest states are too close to rank with confidence.", "In our tests on oxides of tetravalent or pentavalent Cr, so narrow a gap in r²SCAN with a U was typically a quarter of HSE06's. So it may be several times too narrow, though the only one that we could set against measurement was too wide."]}, "run_times": {"this_property": ["The learned potential PET-OMat, relaxations of a supercell with a vacancy (95 atoms, 1 defect position): 3.6 min on 16 vCPUs (AMD EPYC).", "r²SCAN+U relaxation in a fixed cell, 25 runs (2×2×2 k-mesh, spin-polarised): from 8.1 min (95 atoms, 10 steps) to 45 min (95 atoms, 32 steps) on 16 vCPUs (Intel Xeon), summing to 10 h.", "r²SCAN+U single point (24 atoms, 32 k-points, spin-polarised): 40 s on 4 vCPUs (Intel Xeon).", "r²SCAN+U single point, 3 runs (spin-polarised): from 56 s (24 atoms, 128 k-points) to 20 min (96 atoms, 32 k-points) on 16 vCPUs (Intel Xeon), summing to 26 min.", "Together these used 170 vCPU-hours.", "Its runs, timed or not, include those on the perfect crystal, but not any shared ones behind its element's energy."]}}